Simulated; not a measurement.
{"property": "XPS core-level shifts at a defect", "host": "silicon", "formula": "Si", "space_group": "Fd-3m", "defect": "Se on a site of Si next to an interstitial F", "symbol": "Se_Si–F_i(+1)", "charge": 1, "series": ["Core-level shifts of Se in silicon", "Core-level shifts of F in silicon", "Core-level shifts of the host's atoms around a guest on a site of Si next to an interstitial F in silicon"], "method": "Every value is calculated by DFT, and not measured, in the plane-wave PAW program VASP 6.6.1. The cell has 216 sites, on a lattice from r²SCAN in our DFT code, with one mean-value k-point, a cutoff of 410 eV and the PAW files F, Se_GW and Si_GW. The start is the lowest state of this charge in an earlier search of many sites, shapes and spins, in r²SCAN and HSE06. Its relaxation is in the meta-GGA r²SCAN, as a closed shell. That state's bonds, charges and core levels are used to choose at most three atoms, within 5.5 Å of the defect. On that structure, r²SCAN, the screened hybrid HSE06 and the GGA PBEsol give each one's binding energy as the difference of two total energies (ΔSCF), without and with a whole core hole. Its electron leaves the cell, the valence electrons relax, and the atoms and the other core electrons are held. The hole has no spin, and there is no spin–orbit coupling. Such an energy holds a constant of the PAW file, so only its shift is given, from a reference in the same supercell. Our own code aligns each cell with the perfect one by its far atoms' core levels, and takes out the potential of a charged defect's images, as Kumagai and Oba's point charges (Phys. Rev. B 89, 195205) in the crystal's calculated static permittivity. The warm-ups start from neutral atoms' density, which in a charged cell draws a harmless warning from VASP's mixer (BRMIX).", "definitions": "A positive shift is to a higher binding energy. It's that between two peaks of one sample, with one Fermi level, in the limit of few defects. A defect that moves the Fermi level also moves all the peaks together, which isn't counted. A charged defect's own potential is counted, with no screening by free carriers or by a nearby defect of the other sign. The initial-state part is from the Kohn–Sham core level in the ground state, and the screening part is the rest, which is negative where the electrons screen the hole better than at the reference. The final state is the one that an SCF with a closed shell reached, and there are no satellites, widths or intensities. Few atoms lie beside a dilute defect, so a shift doesn't show that its peak could be seen. A small v is a vacancy.", "lab_check": "This method missed its lab check, whose mark was a mean miss of 25%. On 36 shifts of a host's atom with one or two known bonds changed, r²SCAN's mean miss was 0.63 eV, or 56% of the measured shifts' mean size (59% in HSE06 and 52% in PBEsol). Of the 34 that were measured at 0.3 eV or more, it gave 33 the right sign and 1 almost no shift, but it gave the smaller shift of Si–H in silicon the wrong sign. All are lines of O, C, Si, Ge or As, so no metal's line was checked, and none was measured at a lone defect in a bulk crystal. They are of the same bond at a surface, at an interface or in a film, where its strain, screening and charge differ. Our shift was too large in 13 of the 14 where our defect was charged (mostly O–H), and too small in 15 of the 22 where it was neutral. On 6 shifts between two forms of a guest, mostly in heavily doped or implanted samples, r²SCAN's mean miss was 2.55 eV (89%), with every sign right. Most of that miss is from two shifts in SiO₂ between forms of opposite charge, which it made about 2.5 times too large.", "known_error": "In our tests in r²SCAN, a cell about twice as large moved 35 shifts at 16 charged defects by a mean 0.02 eV (1.5% of their mean size) and at most 0.08, and 12 shifts at 6 neutral ones by a mean 0.04 eV (6%) and at most 0.15, at a deep defect in silicon. A cutoff of 600 eV with harder PAW files for the light elements moved 20 shifts by a mean 0.01 eV (0.7%). Like atoms' core levels in the perfect cells differ by up to 0.04 eV, and mostly by under 0.01, so a shift of under 0.1 eV means little. Searching 61 defects again, with three times the random moves, found a lower state at 7 of their 183 stable charges (4%).", "notes": ["With one k-point, atoms that should be alike beside a deep defect in silicon can differ in their places and shifts, and the most shifted of them is the one given. ", "In our tests on a few gas molecules, the frozen core of this PAW file for Si made Si 2p shifts about 10% larger than all-electron ΔSCF's in PySCF with bonds to F or Cl, and about 20% with bonds to O."], "lines": [{"line": "Se 3d", "atom": "Se1", "which": "the defect's own Se", "neighbours_in_r²SCAN": "6 Si at 2.40 to 3.04 Å and 1 F at 2.49 Å", "against": "the line of Se_Si(0) in the same crystal", "note": "With the hole in the reference the far atoms feel only part of the charge that they do of a hole in the perfect crystal (64% in r²SCAN, 73% in HSE06 and 61% in PBEsol). So some charge may have fallen towards that hole, or another final state may lie close by, and this shift is less sure.", "shift_eV": {"r²SCAN": 0.08, "HSE06": 0.13, "PBEsol": 0.09}, "agreement_between_methods": "The three methods don't settle the sign, as at least one is within 0.1 eV of zero. They span 0.05 eV.", "parts_in_r²SCAN_eV": {"initial_state": -0.08, "screening": 0.16}, "alignment_and_images_included_in_r²SCAN_eV": 0.21, "reference_sites_in_r²SCAN": [{"neighbours": "4 Si at 2.51 to 2.56 Å"}]}, {"line": "F 1s", "atom": "F2", "which": "the defect's own F", "neighbours_in_r²SCAN": "1 Si at 1.62 Å", "against": "the line of F_i(+1) in the same crystal", "shift_eV": {"r²SCAN": -2.09, "HSE06": -2.11, "PBEsol": -1.98}, "agreement_between_methods": "The three methods agree on the sign. They span 0.13 eV, or 6% of their mean size.", "parts_in_r²SCAN_eV": {"initial_state": -2.26, "screening": 0.17}, "alignment_and_images_included_in_r²SCAN_eV": -0.01, "reference_sites_in_r²SCAN": [{"neighbours": "2 Si at 1.75 Å"}]}, {"line": "Si 2p", "atom": "Si6", "which": "the Si whose bonds the defect changes most, or one of several such, which is on or near a site of its own, 2.4 Å from the nearest part of the defect", "neighbours_in_r²SCAN": "3 Si at 2.35 to 2.36 Å and 1 Se at 2.41 Å", "against": "the line of Si in the perfect crystal", "shift_eV": {"r²SCAN": 0.87, "HSE06": 0.93, "PBEsol": 0.77}, "agreement_between_methods": "The three methods agree on the sign. They span 0.16 eV, or 19% of their mean size.", "parts_in_r²SCAN_eV": {"initial_state": 0.95, "screening": -0.08}, "alignment_and_images_included_in_r²SCAN_eV": 0.23, "reference_sites_in_r²SCAN": [{"neighbours": "4 Si at 2.36 Å"}]}], "structure_in_r²SCAN": {"shape": "One Se lies between the sites, with 6 Si at 2.40 to 3.04 Å and 1 F at 2.49 Å. One F lies between the sites, with 1 Si at 1.62 Å. A 4-fold site of Si is empty, 1.30 Å from the Se and 1.20 Å from the F. Those two atoms are 2.49 Å apart.", "largest_force_eV_per_Å": 0.03, "triplet_above_the_closed_shell_at_this_structure_and_k_point_eV": 1.0, "nearest_and_most_shifted_atoms": {"columns": "atom, x, y and z (Å from the defect's middle), and initial-state shift (eV; F 1s, Se 3d and Si 2p) from its own site in the perfect crystal, or for one of the defect's own atoms from its reference", "rows": ["Se1 -0.751 0.702 0.735 -0.08", "F2 0.746 -0.662 -0.719 -2.26", "Si3 1.640 -1.653 -1.645 +0.83", "Si4 -1.507 -1.445 1.495 +0.95", "Si5 -1.504 1.469 -1.416 +0.95", "Si6 1.402 1.468 1.491 +0.95", "Si7 -2.829 -0.028 2.817 +0.26", "Si8 -2.829 2.792 -0.002 +0.26", "Si9 -0.011 2.792 2.816 +0.26", "Si10 2.845 -0.076 -2.857 +0.09", "Si11 2.827 -2.862 -0.052 +0.11", "Si12 0.039 -2.855 -2.833 +0.12", "Si13 -4.116 1.337 1.363 +0.26", "Si14 -1.375 1.337 4.103 +0.27", "Si15 -1.375 4.079 1.362 +0.27", "Si16 2.715 2.668 -0.053 +0.40", "Si17 0.041 2.669 -2.728 +0.40", "Si18 0.038 -2.752 2.694 +0.41", "Si19 -2.708 -2.752 -0.050 +0.41"]}, "references": {"F_i(+1)": "One F lies between the sites, with 2 Si at 1.75 Å. Of the host's other atoms, these have drawn apart: Si–Si from 2.36 to 3.50 Å.", "Se_Si(0)": "One Se lies on a 4-fold site of Si, with 4 Si at 2.51 to 2.56 Å."}, "primitive_cell_Å": ["0.0000 2.7221 -2.7221", "-2.7221 -2.7221 0.0000", "0.0000 2.7221 2.7221"], "supercell_matrix": [[-3, -6, -3], [-3, 0, 3], [-3, 0, -3]], "nearest_image_Å": 16.3}, "run_times": ["r²SCAN relaxation in VASP, with core levels and a triplet's single point, 3 runs (216 to 217 atoms): 861 to 1,665 s each on 16 vCPUs (AMD EPYC).", "r²SCAN relaxation of the perfect cell in VASP, with core levels and Bader charges (216 atoms): 645 s on 16 vCPUs (AMD EPYC).", "r²SCAN single point in VASP, and its Bader charges in critic2 (216 atoms): 600 s on 16 vCPUs (AMD EPYC).", "r²SCAN single points without a core hole and with each, in VASP, from a semilocal warm-up, 4 runs (216 to 217 atoms): 562 to 1,757 s each on 16 vCPUs (AMD EPYC, Intel Xeon).", "HSE06 single point without a core hole, in VASP, from a semilocal warm-up, 4 runs (216 to 217 atoms): 1,367 to 2,638 s each on 16 vCPUs (AMD EPYC).", "HSE06 single point with a core hole, in VASP, from a semilocal warm-up, 6 runs (216 to 217 atoms): 1,055 to 2,377 s each on 16 vCPUs (AMD EPYC).", "PBEsol single points without a core hole and with each, in VASP, from a semilocal warm-up, 4 runs (216 to 217 atoms): 415 to 1,401 s each on 16 vCPUs (AMD EPYC).", "PBEsol single point without a core hole, in VASP, from a semilocal warm-up (216 atoms): 205 s on 16 vCPUs (AMD EPYC)."]}